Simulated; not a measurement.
{"formula": "Sc3SbSe2", "space_group": "C2/c", "property": "optical response and colour of a metal", "method": {"name": "r²SCAN", "program": "dft", "known_error": "In our tests on 21 metals, its reflectance near 633 nm missed the measured one by 4 percentage points in the median, but by 19 to 28 in copper, TiN and AuAl₂, and in an earlier test by 38 in VN."}, "notes": ["The spectrum is that of independent particles, without local fields or spin–orbit coupling. The free electrons' damping isn't calculated, but taken as 0.1 eV. The transitions between bands are smeared by 0.1 eV, and their lifetimes, which would smooth peaks and dips, are left out.", "A reflectance is a flat surface's at normal incidence, and the colour is that of its mirror reflection in daylight. They and ε are means over polarisations. The film is free-standing and has that mean ε, and the sunlight is AM1.5G. The sphere is far smaller than the wavelength, and a value for a range is a mean over photon energy. The dip is the lowest clear local minimum from 390 to 750 nm, and its place is only rough.", "The lowest plasmon is taken as the first energy at which ε₁ rises through zero with an ε₂ under 2, or under 5 if that zero is sharp. The strongest peak of energy loss can lie far higher. Over 8 eV ε₁ often grazes zero, so the plasmon can be many eV wide, and another zero could have counted. Its energy hasn't been tested against measurement."], "values": {"unscreened_plasma_energy_of_free_electrons_eV": 3.93, "least_unscreened_plasma_energy_over_polarisations_eV": 3.3, "polarisation_of_plasmon_and_onset": "in the direction in which the crystal conducts best", "lowest_plasmon_eV": 17.71, "interband_onset_eV": null, "reflectance_percent": {"450 nm": 32, "550 nm": 30, "633 nm": 27, "650 nm": 26}, "permittivity_at_633_nm": {"ε1": 4.5, "ε2": 5.9}, "dip_in_reflectance": {"wavelength_nm": 720, "reflectance_percent": 24}, "interband_ε2": {"0.5 eV": 23, "0.75 eV": 6.5, "1 eV": 3.5, "1.25 eV": 3.2, "1.5 eV": 4.1, "2 eV": 5.9, "3 eV": 8.2, "5 eV": 7.6}, "colour_CIELAB": {"L*": 61, "a*": -2, "b*": -4, "C*": 4}, "sunlight_absorbed_by_an_opaque_piece_percent": 55, "daylight_through_a_10_nm_film_percent": 50, "width_of_hyperbolic_range_eV": 0.0, "absorption_of_a_small_sphere_in_water_um2_per_um3": {"400 to 700 nm": 15, "700 to 1350 nm": 18}, "mean_interband_ε2_from_800_to_2500_nm": 6.0}, "structure": {"cell": {"a": 6.871, "b": 11.901, "c": 6.866, "beta": 109.44}, "sites": [["Sc", "4c", 0.25, 0.25, 0], ["Sc", "8f", 0.2337, 0.0888, 0.4966], ["Sb", "4e", 0, 0.5791, 0.25], ["Se", "4e", 0, 0.2537, 0.25], ["Se", "4e", 0, 0.9161, 0.25]], "relaxed_in": "r²SCAN", "starting_structure": "a calculated one from the Alexandria database"}, "ground_state": {"method": "r²SCAN", "program": "dft", "energy_above_hull_meV_per_atom": 42, "magnetic_order": "none"}, "notes_on_the_results": {"notes": ["The free electrons' plasma energy is 3.93 eV (4.4 at 42° from c, 4.0 along b and 3.3 at 23° from a). The plasmon is given for light polarised in the direction in which the crystal conducts best. That polarisation's ε₁ first rises through zero at 1.48 eV, but with an ε₂ of 4.5 that is too damped to count as a plasmon. With such a loss a zero counts only if its width is under a fifth of its energy, and this one's width is 0.64 eV. The lowest zero that is sharp, or has little loss, is the plasmon at 17.71 eV.", "Up to 8 eV, the mean ε₂ of the transitions between bands has a local peak of 8.4 at 3.2 eV. For light polarised in the direction in which the crystal conducts best, the ε₂ of the transitions between bands is already over 1 at 0.3 eV, the lowest energy that is looked at, so no onset is given. A clear window, in which it stays under 1 just above the plasmon, is looked for only where the plasmon lies under 5 eV.", "Between 0.5 and 5 eV, a small sphere of it in water absorbs with its most prominent peak at 1.32 eV, where its cross-section for each volume is 35 μm² per μm³ and ε is −3.3 + 3.8i for the polarisation that absorbs most. By 5 eV that cross-section has risen further, to 45. The sphere's plasmon needs ε₁ near −3.5 and a small ε₂.", "From 6.37 eV to 6.93 eV, ε₁ is negative for one polarisation and positive for another, and that is the widest of several such stretches. But to count as hyperbolic it has to be larger in size than ε₂ in both, and no such range is 0.05 eV wide. Within that stretch it comes nearest at 6.48 eV, where ε is −0.22 + 7.0i nearly perpendicular to the bc plane and 0.23 + 6.7i at 8° from c."]}, "run_times": {"this_property": ["r²SCAN single point with independent-particle optics (12 atoms, 294 k-points, 105 empty bands): 98 min on 16 vCPUs (AMD EPYC)."]}}